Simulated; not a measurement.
{"formula": "AuV3O9", "space_group": "C2/c", "property": "infrared spectrum", "method": {"name": "r²SCAN, from the harmonic vibrations at Γ and the Born charges", "program": "dft", "known_error": "In our tests of r²SCAN on 200 measured infrared and Raman lines of 41 crystals, half of the frequencies were within 1.6% and nine in ten within 7%, soft ones worst, but no intensity was compared with a measurement."}, "notes": ["By symmetry, the optical modes are 16Ag + 17Bg, seen in Raman spectra alone; and 21Au + 21Bu, seen in infrared spectra alone.", "Only a few kinds of bond are examined in naming a mode's motion, so it may also stretch others.", "The lines are at their harmonic, transverse frequencies. Stability away from Γ wasn't calculated. Intensities are areas, averaged over directions and for a mole of the formula as it's written. A relative one has the largest as 100, and is null where symmetry forbids the line. Brackets give the direction of the field that is absorbed. Only the main shares of the kinetic energy are given.", "The values leave out spin–orbit coupling.", "The remaining notes are on the crystal's structure and ground state.", "In our tests on compounds of Rh, Ir, Pd, Pt or Au with oxygen or a halogen, the gap in r²SCAN was typically 30 to 50% narrower than HSE06's, which may itself be too wide.", "With spin–orbit coupling a gap in r²SCAN is usually too narrow, so it needn't be nearer the real one than the gap without."], "caution": "Some of these results are doubtful; see the notes after them.", "structure": {"cell": {"a": 13.985, "b": 7.355, "c": 9.844, "beta": 122.24}, "sites": [["Au", "4c", 0.25, 0.25, 0], ["V", "4e", 0, 0.5008, 0.25], ["V", "8f", 0.102, 0.1388, 0.1592], ["O", "4a", 0, 0, 0], ["O", "8f", 0.049, 0.3644, 0.1568], ["O", "8f", 0.1024, 0.3692, 0.8965], ["O", "8f", 0.1334, 0.05, 0.3252], ["O", "8f", 0.2284, 0.1524, 0.1687]], "relaxed_in": "r²SCAN", "starting_structure": "a calculated one from the Alexandria database"}, "values": {"infrared_active_lines": 42, "strongest_line_cm-1": 722, "its_intensity_km_per_mol": 4591, "total_intensity_km_per_mol": 18853, "highest_polar_longitudinal_frequency_cm-1": 1060, "lines": [{"frequency_cm-1": 22, "symmetry": "Bu (⊥ b)", "relative_intensity": 0, "raman_active": false, "kinetic_energy": "O 63%, Au 22%, V 15%"}, {"frequency_cm-1": 31, "symmetry": "Bg", "relative_intensity": null, "raman_active": true, "kinetic_energy": "O 91%"}, {"frequency_cm-1": 45, "symmetry": "Au (∥ b)", "relative_intensity": 0, "raman_active": false, "kinetic_energy": "Au 50%, O 34%, V 16%"}, {"frequency_cm-1": 51, "symmetry": "Bu (⊥ b)", "relative_intensity": 0, "raman_active": false, "kinetic_energy": "O 48%, Au 43%"}, {"frequency_cm-1": 52, "symmetry": "Au (∥ b)", "relative_intensity": 0, "raman_active": false, "kinetic_energy": "O 69%, V 30%"}, {"frequency_cm-1": 88, "symmetry": "Au (∥ b)", "relative_intensity": 0, "raman_active": false, "kinetic_energy": "Au 60%, O 26%"}, {"frequency_cm-1": 93, "symmetry": "Bg", "relative_intensity": null, "raman_active": true, "kinetic_energy": "O 59%, V 41%"}, {"frequency_cm-1": 94, "symmetry": "Bu (⊥ b)", "relative_intensity": 0, "raman_active": false, "kinetic_energy": "O 54%, V 39%"}, {"frequency_cm-1": 111, "symmetry": "Ag", "relative_intensity": null, "raman_active": true, "kinetic_energy": "O 69%, V 31%"}, {"frequency_cm-1": 115, "symmetry": "Bu (⊥ b)", "relative_intensity": 0, "raman_active": false, "kinetic_energy": "O 56%, V 27%, Au 18%"}, {"frequency_cm-1": 116, "symmetry": "Ag", "relative_intensity": null, "raman_active": true, "kinetic_energy": "O 75%, V 25%"}, {"frequency_cm-1": 123, "symmetry": "Au (∥ b)", "relative_intensity": 0, "raman_active": false, "kinetic_energy": "O 60%, Au 25%, V 15%"}, {"frequency_cm-1": 125, "symmetry": "Bg", "relative_intensity": null, "raman_active": true, "kinetic_energy": "O 71%, V 29%"}, {"frequency_cm-1": 144, "symmetry": "Bu (⊥ b)", "relative_intensity": 0, "raman_active": false, "kinetic_energy": "O 63%, Au 21%, V 15%"}, {"frequency_cm-1": 151, "symmetry": "Bg", "relative_intensity": null, "raman_active": true, "kinetic_energy": "O 82%, V 18%"}, {"frequency_cm-1": 154, "symmetry": "Au (∥ b)", "relative_intensity": 0, "raman_active": false, "kinetic_energy": "O 52%, V 27%, Au 21%"}, {"frequency_cm-1": 163, "symmetry": "Bu (⊥ b)", "relative_intensity": 0, "raman_active": false, "kinetic_energy": "O 63%, Au 26%"}, {"frequency_cm-1": 169, "symmetry": "Au (∥ b)", "relative_intensity": 0, "raman_active": false, "kinetic_energy": "O 57%, Au 29%"}, {"frequency_cm-1": 175, "symmetry": "Ag", "relative_intensity": null, "raman_active": true, "kinetic_energy": "O 86%"}, {"frequency_cm-1": 179, "symmetry": "Bg", "relative_intensity": null, "raman_active": true, "kinetic_energy": "O 74%, V 26%"}, {"frequency_cm-1": 192, "symmetry": "Ag", "relative_intensity": null, "raman_active": true, "kinetic_energy": "O 53%, V 47%"}, {"frequency_cm-1": 203, "symmetry": "Bu (⊥ b)", "relative_intensity": 0, "raman_active": false, "kinetic_energy": "O 64%, V 30%"}, {"frequency_cm-1": 212, "symmetry": "Bg", "relative_intensity": null, "raman_active": true, "kinetic_energy": "O 52%, V 48%"}, {"frequency_cm-1": 213, "symmetry": "Bu (⊥ b)", "relative_intensity": 1, "raman_active": false, "kinetic_energy": "O 72%, Au 21%"}, {"frequency_cm-1": 215, "symmetry": "Au (∥ b)", "relative_intensity": 0, "raman_active": false, "kinetic_energy": "O 67%, Au 18%"}, {"frequency_cm-1": 217, "symmetry": "Bg", "relative_intensity": null, "raman_active": true, "kinetic_energy": "O 90%"}, {"frequency_cm-1": 225, "symmetry": "Ag", "relative_intensity": null, "raman_active": true, "kinetic_energy": "O 95%"}, {"frequency_cm-1": 228, "symmetry": "Ag", "relative_intensity": null, "raman_active": true, "kinetic_energy": "O 82%, V 18%"}, {"frequency_cm-1": 241, "symmetry": "Au (∥ b)", "relative_intensity": 0, "raman_active": false, "kinetic_energy": "O 74%, V 19%"}, {"frequency_cm-1": 248, "symmetry": "Bu (⊥ b)", "relative_intensity": 1, "raman_active": false, "kinetic_energy": "O 71%, Au 17%"}, {"frequency_cm-1": 258, "symmetry": "Au (∥ b)", "relative_intensity": 2, "raman_active": false, "kinetic_energy": "O 85%"}, {"frequency_cm-1": 264, "symmetry": "Bg", "relative_intensity": null, "raman_active": true, "kinetic_energy": "O 83%, V 17%"}, {"frequency_cm-1": 268, "symmetry": "Au (∥ b)", "relative_intensity": 0, "raman_active": false, "kinetic_energy": "O 88%"}, {"frequency_cm-1": 272, "symmetry": "Bu (⊥ b)", "relative_intensity": 0, "raman_active": false, "kinetic_energy": "O 82%"}, {"frequency_cm-1": 277, "symmetry": "Ag", "relative_intensity": null, "raman_active": true, "kinetic_energy": "O 82%, V 18%"}, {"frequency_cm-1": 292, "symmetry": "Bg", "relative_intensity": null, "raman_active": true, "kinetic_energy": "O 76%, V 24%"}, {"frequency_cm-1": 295, "symmetry": "Ag", "relative_intensity": null, "raman_active": true, "kinetic_energy": "O 93%"}, {"frequency_cm-1": 309, "symmetry": "Bu (⊥ b)", "relative_intensity": 2, "raman_active": false, "kinetic_energy": "O 70%, V 26%"}, {"frequency_cm-1": 322, "symmetry": "Au (∥ b)", "relative_intensity": 2, "raman_active": false, "kinetic_energy": "O 73%, V 22%"}, {"frequency_cm-1": 323, "symmetry": "Bu (⊥ b)", "relative_intensity": 0, "raman_active": false, "kinetic_energy": "O 82%, V 16%"}, {"frequency_cm-1": 332, "symmetry": "Au (∥ b)", "relative_intensity": 0, "raman_active": false, "kinetic_energy": "O 85%"}, {"frequency_cm-1": 336, "symmetry": "Bu (⊥ b)", "relative_intensity": 0, "raman_active": false, "kinetic_energy": "O 86%"}, {"frequency_cm-1": 346, "symmetry": "Au (∥ b)", "relative_intensity": 1, "raman_active": false, "kinetic_energy": "O 83%, V 15%"}, {"frequency_cm-1": 371, "symmetry": "Bg", "relative_intensity": null, "raman_active": true, "kinetic_energy": "O 55%, V 45%"}, {"frequency_cm-1": 372, "symmetry": "Ag", "relative_intensity": null, "raman_active": true, "kinetic_energy": "O 64%, V 36%"}, {"frequency_cm-1": 390, "symmetry": "Au (∥ b)", "relative_intensity": 1, "raman_active": false, "kinetic_energy": "O 80%"}, {"frequency_cm-1": 405, "symmetry": "Ag", "relative_intensity": null, "raman_active": true, "kinetic_energy": "O 75%, V 25%"}, {"frequency_cm-1": 435, "symmetry": "Bg", "relative_intensity": null, "raman_active": true, "kinetic_energy": "O 58%, V 42%"}, {"frequency_cm-1": 435, "symmetry": "Bu (⊥ b)", "relative_intensity": 3, "raman_active": false, "kinetic_energy": "O 47%, V 37%, Au 15%"}, {"frequency_cm-1": 490, "symmetry": "Au (∥ b)", "relative_intensity": 4, "raman_active": false, "kinetic_energy": "O 60%, V 36%"}, {"frequency_cm-1": 510, "symmetry": "Bg", "relative_intensity": null, "raman_active": true, "kinetic_energy": "O 58%, V 42%"}, {"frequency_cm-1": 514, "symmetry": "Ag", "relative_intensity": null, "raman_active": true, "kinetic_energy": "O 68%, V 32%"}, {"frequency_cm-1": 515, "symmetry": "Bu (⊥ b)", "relative_intensity": 0, "raman_active": false, "kinetic_energy": "O 73%, V 19%"}, {"frequency_cm-1": 529, "symmetry": "Ag", "relative_intensity": null, "raman_active": true, "kinetic_energy": "V 69%, O 31%"}, {"frequency_cm-1": 543, "symmetry": "Au (∥ b)", "relative_intensity": 6, "raman_active": false, "kinetic_energy": "O 68%, V 23%"}, {"frequency_cm-1": 554, "symmetry": "Bu (⊥ b)", "relative_intensity": 2, "raman_active": false, "kinetic_energy": "O 53%, V 43%"}, {"frequency_cm-1": 576, "symmetry": "Bg", "relative_intensity": null, "raman_active": true, "kinetic_energy": "V 61%, O 39%"}, {"frequency_cm-1": 678, "symmetry": "Bu (⊥ b)", "relative_intensity": 60, "raman_active": false, "kinetic_energy": "O 77%, V 23%", "motion": "stretches V–O"}, {"frequency_cm-1": 719, "symmetry": "Au (∥ b)", "relative_intensity": 62, "raman_active": false, "kinetic_energy": "O 75%, V 25%", "motion": "stretches V–O"}, {"frequency_cm-1": 722, "symmetry": "Bu (⊥ b)", "relative_intensity": 100, "raman_active": false, "kinetic_energy": "O 76%, V 24%", "motion": "stretches V–O"}, {"frequency_cm-1": 753, "symmetry": "Au (∥ b)", "relative_intensity": 64, "raman_active": false, "kinetic_energy": "O 77%, V 23%", "motion": "stretches V–O"}, {"frequency_cm-1": 765, "symmetry": "Bg", "relative_intensity": null, "raman_active": true, "kinetic_energy": "O 77%, V 23%", "motion": "stretches V–O"}, {"frequency_cm-1": 802, "symmetry": "Ag", "relative_intensity": null, "raman_active": true, "kinetic_energy": "O 78%, V 22%", "motion": "stretches V–O"}, {"frequency_cm-1": 865, "symmetry": "Bu (⊥ b)", "relative_intensity": 46, "raman_active": false, "kinetic_energy": "O 75%, V 24%", "motion": "stretches V–O"}, {"frequency_cm-1": 869, "symmetry": "Bg", "relative_intensity": null, "raman_active": true, "kinetic_energy": "O 80%, V 20%", "motion": "stretches V–O"}, {"frequency_cm-1": 887, "symmetry": "Ag", "relative_intensity": null, "raman_active": true, "kinetic_energy": "O 81%, V 19%", "motion": "stretches V–O"}, {"frequency_cm-1": 906, "symmetry": "Bu (⊥ b)", "relative_intensity": 31, "raman_active": false, "kinetic_energy": "O 84%, V 16%", "motion": "stretches V–O"}, {"frequency_cm-1": 925, "symmetry": "Au (∥ b)", "relative_intensity": 3, "raman_active": false, "kinetic_energy": "O 85%", "motion": "stretches V–O"}, {"frequency_cm-1": 958, "symmetry": "Bg", "relative_intensity": null, "raman_active": true, "kinetic_energy": "O 79%, V 21%", "motion": "stretches V–O"}, {"frequency_cm-1": 961, "symmetry": "Au (∥ b)", "relative_intensity": 0, "raman_active": false, "kinetic_energy": "O 95%", "motion": "stretches V–O"}, {"frequency_cm-1": 970, "symmetry": "Ag", "relative_intensity": null, "raman_active": true, "kinetic_energy": "O 95%", "motion": "stretches V–O"}, {"frequency_cm-1": 1030, "symmetry": "Bu (⊥ b)", "relative_intensity": 14, "raman_active": false, "kinetic_energy": "O 80%, V 20%", "motion": "stretches V–O"}, {"frequency_cm-1": 1036, "symmetry": "Au (∥ b)", "relative_intensity": 3, "raman_active": false, "kinetic_energy": "O 78%, V 22%", "motion": "stretches V–O"}, {"frequency_cm-1": 1038, "symmetry": "Ag", "relative_intensity": null, "raman_active": true, "kinetic_energy": "O 75%, V 25%", "motion": "stretches V–O"}, {"frequency_cm-1": 1059, "symmetry": "Bg", "relative_intensity": null, "raman_active": true, "kinetic_energy": "O 75%, V 25%", "motion": "stretches V–O"}]}, "ground_state": {"method": "r²SCAN", "program": "dft", "energy_above_hull_meV_per_atom": 46, "magnetic_order": "none"}, "notes_on_the_results": {"notes": ["The Born charges, as means over directions and each element's atoms, are 3.04 for Au, 4.91 for V and −1.98 for O. A line's dipole needn't follow from the mean Born charges, since their principal values run from 1.86 to 4.00 for Au, from 2.89 to 5.78 for V and from −6.55 to −0.34 for O.", "The lowest vibration at Γ, at 22 cm⁻¹, is too near zero to tell whether the crystal would distort."]}, "run_times": {"this_property": ["r²SCAN DFPT Γ-point phonons, permittivity and Born charges with their ground state (26 atoms, 36 k-points, further k-points of its own for the field's response): 2.1 min on 16 vCPUs (Intel Xeon)."]}}